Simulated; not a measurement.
{"formula": "Co2AgZn9", "space_group": "P4/mmm", "property": "altermagnetism and spin splitting", "method": {"name": "r²SCAN", "program": "dft", "known_error": "Its classing of a given order agreed with a second analysis for all 137 antiferromagnets in our tests, so it is as sure as the calculated order and structure."}, "notes": ["The remaining notes are on the crystal's structure and ground state.", "r²SCAN puts the magnetic metals Cr, Fe and Co too low in energy beside many of their compounds, so one that has been made can seem unstable, most of all where that element is among its competing phases.", "r²SCAN can give a metal moments that are too large, or that the real one lacks, and can choose the wrong order."], "values": {"is_altermagnet": false, "largest_spin_moment_within_a_sphere_μB": 1.38}, "structure": {"cell": {"a": 3.806, "c": 11.073}, "sites": [["Co", "2g", 0, 0, 0.3469], ["Ag", "1a", 0, 0, 0], ["Zn", "1c", 0.5, 0.5, 0], ["Zn", "2e", 0, 0.5, 0.5], ["Zn", "2h", 0.5, 0.5, 0.3385], ["Zn", "4i", 0, 0.5, 0.1828]], "relaxed_in": "r²SCAN", "starting_structure": "a calculated one from the Alexandria database"}, "ground_state": {"method": "r²SCAN", "program": "dft", "energy_above_hull_meV_per_atom": 51, "magnetic_order": "antiferromagnetic"}, "notes_on_the_results": {"notes": ["In the calculated order, spins are opposed in all of the Co–Co pairs at 3.39 Å and in all at 3.81 Å. The real crystal's pattern can be another.", "It isn't an altermagnet, since a translation takes one spin's atoms to the other's, which makes the two spins' bands the same at every k-point. None of the orders that were searched is one."]}}